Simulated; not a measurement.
{"property": "core-level binding energies and their shifts (XPS)", "surface": "α-cristobalite SiO₂(101) with 4.9 OCH₃ per nm²", "species": "NH3 (ammonia), after a reaction on the surface. It is split into CH5N (with CH3 from the slab, with no bond to the surface) and H (bonded to the surface's O). Within the adsorbate 1 N–H bond opened. Within the slab 1 C–O bond opened.", "structure_from": "r²SCAN+rVV10 in our DFT code relaxed it, after a search with a learned potential. That search was for the whole adsorbate and met this product on the way, so other products may lie lower, and the barrier to it wasn't calculated. In that functional it lies at -0.89 eV from the clean slab and the free adsorbate.", "series": ["Core levels of the products of the adsorption of the hydrides of C, N, O and F on α-cristobalite SiO₂(101) with 4.9 OCH₃ per nm², changing the element", "Core levels of the products of the adsorption of NHx on α-cristobalite SiO₂(101) with 4.9 OCH₃ per nm², changing the number of H", "Core levels of the products of the adsorption of NH3 on α-cristobalite SiO₂(101), changing how the surface is ended"], "slab": "The slab was cut from the bulk crystal, with two sheets of tetrahedra. Its lowest layers are held at the bulk's places, and their cut bonds are capped with H. Its top was annealed with the learned potential PET-MAD-S 1.6, and r²SCAN+rVV10 then chose among several forms. Here its cell has 64 O, 32 Si, 35 H, 8 C and N in all, on 1.63 nm², which makes 0.61 of the added species per nm².", "definition": "A binding energy is the energy that takes one electron out of that atom's core shell, with the other electrons relaxed and the nuclei held, as in the main line of an X-ray photoelectron spectrum (XPS). It counts from the clean face's vacuum level, with the substrate's own lines held where they are on the clean face, as spectra are aligned in practice. A measured spectrum counts from the sample's Fermi level, and so lies several eV lower, so it's the distances between the lines here, the substrate's included, that compare with one. A shift is this line less the other, so that a positive one is a higher binding energy. Its initial-state part is the change in the depth of the shell's Kohn–Sham level without a hole, and its final-state part is the rest, which is negative where the hole is better screened. Satellites, multiplets and vibrations are left out.", "method": "Plane-wave PAW DFT in VASP 6.6.1, in r²SCAN, HSE06 and PBEsol, all on that one structure, with a cutoff of 450 eV, real-space projectors, Gaussian smearing of 0.05 eV, the Γ point, and the Coulomb kernel cut off across the vacuum. The PAW files are O, Si_GW, H, C and N_GW. Each energy is the difference of two self-consistent total energies, with and without the hole (ΔSCF). The hole is spherical and has no spin, and the rest of the core is frozen. The runs have no spin. The electron leaves the slab. Our own classical correction turns the thin slab, with a hole in every cell, into a thick solid with one hole. It treats the hole as a charge in a layered dielectric (after Komsa and Pasquarello, Phys. Rev. Lett. 110, 095505, 2013), whose permittivity is the slab's own answer to a field in r²SCAN. With a hole the bands' fillings are held, with few or no empty bands, so VASP's warnings of too few bands and of their order are expected. The energy is minimised until a step gains under 3 meV, or for at most 16 steps (twice, if those still gain over 30), in PBEsol from the ground state's orbitals, and then in each other functional from the last one's. That aims at the state which grows out of the ground state, though where the hole pulls an empty level down, electrons can drift into it. Charges are Bader's, from critic2, and count the hole's own. They're only a rough guide to a shift, since a hole makes its atom's basin swell, and the border between two atoms of one element moves easily. So a species' gain of Bader electrons overstates what the hole draws from the slab, most of all where its atom is bonded to the surface. A bond here is a distance within about 0.4 Å of the sum of two covalent radii.", "scale": "The calculation gives only differences, so each functional is made to match one measured line of each element, which no shift depends on: N 1s at 405.52 eV in NH3 gas (as given by Jana and Herbert, 2023); C 1s at 290.84 eV in CH4 gas (as given by Wang and Chong, 2025); O 1s at 539.9 eV in H2O gas (as given by Ozaki et al., 2016); Si 2p3/2 at 107.1 eV in SiH4 gas (our estimate from the 107.3 eV that Ozaki et al., 2016 give for Si 2p, which we take for the doublet's centre).", "known_errors": "Our lab check was on OH, water and small molecules on oxides, half of them on TiO₂. r²SCAN missed 14 measured shifts between two lines of one element in one sample by 0.30 eV on average, or 11% of their mean size (HSE06 by 0.31 eV and PBEsol by 0.29 eV), and by 1.1 at most, and had the right sign in 14 of the 14 of 0.2 eV or more. It missed 4 distances between lines of unlike elements by 0.34 eV on average, or 0.16% (HSE06 by 0.26 eV and PBEsol by 0.53 eV), and by 0.5 at most. That met our own marks. It had no case like this one, with such a species on this sort of substrate, so these values' errors may be larger. On the molecules by which we chose the PAW files, r²SCAN's shifts differed on average from those of all-electron PySCF, whose whole core relaxes, by 0.04 eV for N (1%; 8 molecules; 0.02 eV in the final-state part alone), 0.05 eV for C (1%; 10 molecules; 0.03 eV in the final-state part alone), 0.03 eV for O (2%; 8 molecules; 0.05 eV in the final-state part alone) and 0.18 eV for Si (7%; 6 molecules; 0.11 eV in the final-state part alone). In tests on a few insulators and semiconductors, a line moved by 0.03 eV on average and 0.16 at most with the holes twice as far apart, at the same coverage (21 holes, in PBEsol); by 0.03 eV on average and 0.10 at most with a thicker slab (9 holes, in PBEsol); by 0.01 eV on average and 0.08 at most with a finer k-mesh (15 holes, in PBEsol); by 0.03 eV on average and 0.13 at most with a cutoff of 600 eV and exact projectors (9 holes, in r²SCAN). Between our thin slabs of one compound, the distance of the substrate's own lines from each other varies by up to about 0.4 eV (0.7 in SrTiO₃). No shift of a surface species from a free molecule was checked against measurements, and such a one also has the error of the face's vacuum level. The lines are for this coverage, and include the field of the species in the other cells. In three PBEsol tests outside metals, a quarter of the coverage moved a line by 0.14 to 0.37 eV, or 14 to 27% of the species' change to the vacuum level. A line also depends on its structure: bonds 0.02 Å shorter moved one molecule's Hf 4f by 0.22 eV.", "substrate": {"about": "Its own lines are of a hole on one atom near the clean slab's middle, which is only 5 Å under its outermost atoms, moved by their initial-state shifts to the mean of that element's atoms there.", "binding_energy_eV": {"Si 2p3/2": {"r²SCAN": 107.61, "HSE06": 107.63, "PBEsol": 107.39}, "O 1s": {"r²SCAN": 536.85, "HSE06": 536.8, "PBEsol": 536.86}}, "electronic_permittivity_in_the_slab's_middle_in_r²SCAN": 2.2, "change_of_the_vacuum_level_from_the_clean_face's_in_r²SCAN_eV": -0.15}, "lines": [{"line": "N 1s", "atom": "N1", "which_is": "N in NH2, bonded to 2 H, and to C of the surface", "atoms_like_it_with_itself": 1, "bond_lengths_ang": {"H": [1.01, 1.02], "surface C": [1.47]}, "hydrogen_bonds": ["accepted from O, 1.61 Å from the H", "donated to O, 2.22 Å from the H"], "height_over_the_clean_face's_outermost_heavy_atom_ang": 0.3, "binding_energy_eV": {"r²SCAN": 404.41, "HSE06": 404.42, "PBEsol": 404.44}, "shifts": [{"from": "free NH3's N bonded to 3 H", "eV": {"r²SCAN": -1.11, "HSE06": -1.1, "PBEsol": -1.08}, "initial-state_part_in_r²SCAN_eV": 0.54, "final-state_part_in_r²SCAN_eV": -1.65}], "in_r²SCAN": {"bader_charge_without_and_with_the_hole_e": [-1.19, -1.2], "species'_gain_of_bader_electrons_with_the_hole": 0.45, "correction_for_the_hole's_images_already_included_eV": 2.15}}, {"line": "C 1s", "atom": "C2", "which_is": "surface C bonded to 3 H, and to N of the species", "atoms_like_it_with_itself": 1, "bond_lengths_ang": {"H": [1.09, 1.09, 1.1], "species N": [1.47]}, "height_over_the_clean_face's_outermost_heavy_atom_ang": 0.8, "binding_energy_eV": {"r²SCAN": 290.82, "HSE06": 290.82, "PBEsol": 290.78}, "in_r²SCAN": {"bader_charge_without_and_with_the_hole_e": [0.45, -0.73], "correction_for_the_hole's_images_already_included_eV": 2.2}}, {"line": "O 1s", "atom": "O3", "which_is": "surface O bonded to H and Si", "atoms_like_it_with_itself": 1, "bond_lengths_ang": {"H": [1.03], "Si": [1.6]}, "hydrogen_bonds": ["donated to N, 1.61 Å from the H"], "height_over_the_clean_face's_outermost_heavy_atom_ang": -1.2, "binding_energy_eV": {"r²SCAN": 536.04, "HSE06": 536.0, "PBEsol": 536.04}, "shifts": [{"from": "the substrate's own line", "eV": {"r²SCAN": -0.81, "HSE06": -0.8, "PBEsol": -0.82}, "initial-state_part_in_r²SCAN_eV": -0.95, "final-state_part_in_r²SCAN_eV": 0.14}], "in_r²SCAN": {"bader_charge_without_and_with_the_hole_e": [-1.51, -0.85], "correction_for_the_hole's_images_already_included_eV": 2.02}}], "agreement_of_the_functionals": {"shifts_whose_sign_they_agree_on": 2, "shifts_whose_sign_they_disagree_on": 0, "their_mean_span": "0.02 eV, or 2% of the shifts' mean size"}, "clean_face's_top_atoms'_binding_energies_in_r²SCAN_eV": ["C bonded to 3 H and O, 0.0 Å deep: 291.12", "O bonded to C and Si, 0.8 Å deep: 537.05", "O bonded to 2 Si, 2.3 Å deep: 537.03", "O bonded to C and Si, 1.3 Å deep: 537.11", "O bonded to 2 Si, 2.7 Å deep: 536.99"], "structure": {"about": "In Å, with z along the outward normal. The atoms with lines are numbered, and the rest of the species and the slab's nearest atoms follow.", "cell_ang": [[12.857, 0.0, 0.0], [-2.052, 12.692, 0.0], [0.0, 0.0, 21.0]], "atoms": ["N1 0.00 0.00 0.00", "C2 -0.69 -1.19 0.52", "O3 -1.62 1.42 -1.51", "H 0.43 0.54 0.74", "H 0.75 -0.27 -0.63", "H -0.99 0.92 -0.88", "H -1.12 -1.73 -0.32", "H -1.50 -0.88 1.17", "H -0.03 -1.87 1.07", "Si -1.64 0.88 -3.02", "O 2.18 -1.71 -1.53", "H -0.77 3.52 -0.61", "H 2.82 1.57 0.76", "H 3.27 0.48 -0.57", "O -0.73 -0.46 -3.16", "O -1.06 2.00 -4.06", "H 2.57 -1.87 0.46", "O -3.14 0.48 -3.51", "O 2.02 2.07 -1.06", "C 2.60 -2.51 -0.42", "C 3.09 1.52 -0.30", "H -3.92 3.26 -0.63", "H 1.93 -3.36 -0.27", "H -1.51 -4.40 -0.33", "Si 2.10 -2.29 -3.06", "C -0.83 4.56 -0.28", "Si -0.30 3.42 -4.05", "O -4.45 2.71 -3.20", "O 0.91 3.45 -2.97"]}, "run_times": ["the ground state of a slab in VASP, in PBEsol and then r²SCAN and then HSE06, with its answer to a field (140 atoms): 1,263 s on 16 vCPUs (Intel Xeon).", "a core hole of a slab in VASP, in PBEsol and then r²SCAN and then HSE06, 3 runs (140 atoms): 612 to 658 s each on 16 vCPUs (AMD EPYC, Intel Xeon)."]}